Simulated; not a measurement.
{"formula": "MnRhPtGa", "space_group": "Pmmm", "property": "magnetocrystalline anisotropy and orbital moments", "method": {"name": "r²SCAN with spin–orbit coupling, in the projected form, by second variation, summed by tetrahedra", "program": "dft", "known_error": "On 20 ferromagnetic metals in our tests, given their measured structures and orders, it had the measured easy direction for 16 and the anisotropy constant within a factor of two for 10, but another order can reverse its sign. r²SCAN has no unique form for spins that can tilt. On 60 random magnets with small cells, in the DFT code but with smearing, older PAW data and coarser k-meshes, the spin–orbit part in its multicollinear form, which we trust less, differed from the projected form's by a median of 21%, and had the other sign for 6. In the projected form, second variation came within 10% of self-consistent runs for 56 of the 58 of those that had both."}, "notes": ["The anisotropy is for 0 K, and includes the dipolar energy. We haven't tested the orbital moments against measurements.", "The remaining notes are on the crystal's structure and ground state.", "r²SCAN can give a metal moments that are too large, or that the real one lacks, and can choose the wrong order."], "caution": "Some of these results are doubtful; see the notes after them.", "structure": {"cell": {"a": 3.409, "b": 4.052, "c": 4.125}, "sites": [["Mn", "1a", 0, 0, 0], ["Rh", "1d", 0.5, 0, 0.5], ["Pt", "1f", 0.5, 0.5, 0], ["Ga", "1g", 0, 0.5, 0.5]], "relaxed_in": "r²SCAN", "starting_structure": "a calculated one from the Alexandria database"}, "values": {"anisotropy_constant_MJ_per_m3": 0.008, "anisotropy_energy_meV_per_magnetic_atom": 0.0029, "hard_axis": "b", "direction_is_clear_of_the_k_point_error": false, "orbital_moments_μB": {"spins along c": {"Mn": 0.022}, "spins along a": {"Mn": 0.029}}}, "ground_state": {"method": "r²SCAN", "program": "dft", "energy_above_hull_meV_per_atom": 59, "magnetic_order": "antiferromagnetic"}, "notes_on_the_results": {"notes": ["In the calculated order, spins are parallel out to 3.41 Å, and opposed in all of the Mn–Mn pairs at 4.05 Å and in all at 4.12 Å. The real crystal's pattern can be another.", "Spin–orbit coupling is added to the collinear state by second variation. In r²SCAN the spin moments within atomic spheres are Mn ±4.00 μB.", "The easiest direction comes out as c. Spins along a cost 0.003 meV per magnetic atom more, and along b, the hardest, 0.826. The barrier between the first two is K = 0.008 MJ/m³, to within about 0.043 from the k-points and how they are summed. K is too near its error, so which direction is easier isn't settled.", "In meV per magnetic atom, the energy along a less that along c is made of +0.078 from spin–orbit coupling in second variation with smearing, −0.002 from removing the smearing and −0.074 from the dipolar fields between the atoms (without a sample's shape). Half the change in each element's spin–orbit energy is Mn +0.314, Rh −0.329, Pt +0.046, Ga +0.025. That splits what two elements cause together equally between them, and would add up to the first part if second order were exact.", "Orbital moments are means over a site's atoms, projected on orthogonalised (Löwdin) atomic orbitals, in second variation, and positive where parallel to the atom's spin.", "The elements' parts nearly cancel, so second variation may be far off a self-consistent result.", "The dipolar part is summed over the spin density of the run without spin–orbit coupling. It leaves out each atom's field on itself, taking an atom to be all the points that lie nearest to it. With touching spheres as the atoms, it would be −0.072 meV per magnetic atom, in place of −0.074.", "In its projected form, r²SCAN sees the spin density only along the direction that is being tested, so a tilt of the spins away from that direction has no exchange field.", "The finest k-mesh has 11,664 points. The directions' energies are summed on it by tetrahedra, which have no smearing but converge more slowly with the k-mesh. The density, the spin and orbital moments and the elements' shares have a Gaussian smearing of 0.1 eV. The PAW data and the cutoff, of 627 eV, are the defaults of the DFT code."]}, "run_times": {"this_property": ["r²SCAN single point (8 atoms, 432 k-points, spin-polarised): 26 s on 4 vCPUs (Intel Xeon).", "NumPy and SciPy, dipolar sum over the spin density: 4 s on 4 vCPUs (Intel Xeon).", "r²SCAN single point with force-theorem magnetic anisotropy, continued from the converged state, 2 runs (8 atoms, 432 k-points, spin-polarised): 4.2 min (3,456-point k-mesh for the non-self-consistent bands) and 9.2 min (11,664-point k-mesh for the non-self-consistent bands) on 4 vCPUs (Intel Xeon).", "Together these used 56 vCPU-minutes."]}}